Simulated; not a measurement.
{"formula": "Mn2Fe3V(PO4)6", "space_group": "R3", "property": "refractive index and optical absorption", "method": {"name": "r²SCAN+U by independent particles, moved to HSE06's gap, without excitons, local fields, phonons or spin–orbit coupling", "program": "dft", "known_error": "We have no test on magnets, and in our tests on 54 other crystals with direct gaps over 1.2 eV, it missed the refractive index measured below the gap by 3% on average."}, "notes": ["In a magnet one shift for all transitions is crude, and those within an ion's own shell, which colour many such crystals, are missing.", "The onsets share the error of HSE06's gap. In our tests on 44 magnetic insulators of 3d metals, HSE06 missed the measured gap, mostly an edge of absorption, by 0.7 eV on average, and was usually too wide.", "The remaining notes are on the crystal's structure and ground state.", "In our tests on oxides, the gap in r²SCAN with a U missed measured ones by 0.5 eV on average, and was about as often too wide as too narrow.", "r²SCAN+U can choose the wrong magnetic order, or give one to a crystal that really has none."], "caution": "Some of these results are doubtful; see the notes after them.", "structure": {"cell": {"a": 8.555, "c": 20.865}, "sites": [["Mn", "3a", 0, 0, -0.0008], ["Mn", "3a", 0, 0, 0.4996], ["Fe", "3a", 0, 0, 0.144], ["Fe", "3a", 0, 0, 0.3528], ["Fe", "3a", 0, 0, 0.6418], ["V", "3a", 0, 0, 0.8515], ["P", "9b", 0.0411, 0.6706, 0.9141], ["P", "9b", 0.0409, 0.3727, 0.4135], ["O", "9b", 0.0074, 0.1834, 0.8071], ["O", "9b", 0.0116, 0.8379, 0.9157], ["O", "9b", 0.0285, 0.1903, 0.424], ["O", "9b", 0.1427, 0.6771, 0.8541], ["O", "9b", 0.1427, 0.6836, 0.9755], ["O", "9b", 0.1436, 0.4677, 0.3542], ["O", "9b", 0.1644, 0.6839, 0.2428], ["O", "9b", 0.167, 0.4793, 0.743]], "relaxed_in": "r²SCAN+U (U = 1.7 eV on Mn, 2.5 eV on Fe and 1 eV on V)", "starting_structure": "a calculated one from the Materials Project"}, "values": {"refractive_index_at_long_wavelengths": 1.94, "electronic_permittivity": 3.77, "refractive_index_at_589_nm": 2.1, "refractive_index_at_589_nm_by_polarisation": {"across c": 2.09, "along c": 2.11}, "birefringence_at_long_wavelengths": 0.009, "birefringence_at_589_nm": 0.017, "abbe_number": null, "onset_of_direct_absorption_at_1_per_μm_eV": 1.84, "onset_above_band_gap_eV": 0.06, "onset_of_direct_absorption_at_10_per_μm_eV": 2.7, "direct_absorption_at_589_nm_per_μm": 1.2, "efficiency_of_an_ideal_solar_cell_0.5_μm_thick_by_direct_absorption_percent": 21.0}, "ground_state": {"method": "r²SCAN+U", "program": "dft", "energy_above_hull_meV_per_atom": 18, "magnetic_order": "ferrimagnetic"}, "notes_on_the_results": {"notes": ["Every transition is moved up by 0.84 eV, which makes the least direct gap 1.79 eV, as in HSE06. That is also its band gap, to within 0.02 eV.", "The transition across r²SCAN+U's least direct gap, at Γ, is weak: its Kane energy 2|p|²/m is 0.01 eV, as a mean over polarisations (0.02 across c and 0.00 along c). That is summed over the 2 transitions within about 0.03 eV of the lowest. The first transition at that point whose mean Kane energy is 1 eV or more lies 2.84 eV higher.", "Some polarisation reaches 1 per μm at 1.81 eV, and at 1.97 eV all of them do, a spread of 0.16 eV. By axis, it is first reached at 1.81 eV across c and 1.97 eV along c. In between, the strongest absorption falls back to 0.93 per μm, at 1.92 eV.", "Up to 9 eV, the mean ε₂, smoothed by 0.1 eV, has peaks of 2.6 at 3.1 eV, 2.6 at 4.3 eV and 1.7 at 5.3 eV.", "Light of 589 nm lies above the direct gap, so the index there is the real part of a complex one, which we haven't tested and which can change fast with the wavelength. The mean index rises by 0.2072 from 656 to 486 nm, for an Abbe number of 5.3, which doesn't count, since the crystal absorbs at or near those wavelengths.", "Sunlight (AM1.5G) offers 20.3 mA/cm² above the band gap of 1.78 eV, of which a film 500 nm thick on a mirror, with no reflection at its front, absorbs 15.5. With only the radiative loss of a perfect absorber with that gap, a film's efficiency would be 21.0%."]}, "run_times": {"this_property": ["HSE06 single point with band energies (36 atoms, 16 k-points, bands at 3 k-points, spin-polarised): 2.7 min on 16 vCPUs (AMD EPYC).", "r²SCAN+U single point with independent-particle optics (36 atoms, 98 k-points, 264 bands, k·p interpolation between the k-points, spin-polarised): 2.1 min on 16 vCPUs (AMD EPYC).", "r²SCAN+U single point with independent-particle optics (36 atoms, 98 k-points, 1 k-point for the optics, 75 empty bands, spin-polarised): 1.7 min on 16 vCPUs (AMD EPYC).", "Together these used 1.7 vCPU-hours."]}}